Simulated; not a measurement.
{"formula": "Ca2PdSi2", "space_group": "P4/mbm", "property": "Bader charges", "method": {"name": "r²SCAN, with Bader's analysis of the density", "program": "our DFT code", "known_error": "In our tests on over 100 crystals, our DFT code's and VASP's mean charges of an element differed by 0.01 e in the median, and by about 0.3 e at most, in perchlorates, where our DFT code's match a calculation with all the electrons."}, "notes": ["A Bader charge is not an oxidation state: in a salt it's usually smaller, and in an alloy it also counts how the atoms share the space.", "Our own script averages the atoms' charges, and gives any maximum of the density on a bond between two like atoms of a non-metal or metalloid to those atoms.", "Electrons between the atoms, as in an electride, count as an atom's unless the density has a maximum there."], "caution": "The crystal's structure or ground state is in some doubt; see the notes after the results.", "structure": {"cell": {"a": 6.611, "c": 4.64}, "sites": [["Ca", "4g", 0.1707, 0.6707, 0], ["Pd", "2b", 0, 0, 0.5], ["Si", "4h", 0.3664, 0.8664, 0.5]], "relaxed_in": "r²SCAN", "starting_structure": "a calculated one from the Alexandria database"}, "values": {"mean_charges_e": {"Ca": 1.32, "Pd": -0.96, "Si": -0.84}, "mean_basin_volumes_Å3": {"Ca": 13.8, "Pd": 26.3, "Si": 23.8}}, "ground_state": {"method": "r²SCAN", "program": "our DFT code", "energy_above_hull_meV_per_atom": 94, "magnetic_order": "none"}, "notes_on_the_results": {"notes": ["The remaining notes are on the crystal's structure and ground state.", "Another structure of this formula, one from OQMD in space group C2/m, lies 69 meV per atom below the crystal."]}, "run_times": {"this_property": ["Our DFT code, r²SCAN single point with Bader charges (10 atoms, 432 k-points): 35 s on 4 vCPUs (Intel Xeon)."]}}